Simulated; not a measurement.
{"material": "amorphous SiO₂/largely crystalline HfO₂ with an oxide layer of 50% V and 50% Y, at 3.6×10¹⁴ cations/cm²", "family": "thinner and thicker dipole layers between amorphous silica and largely crystalline hafnia", "design": {"dopant": "V", "codopant": "Y", "share": 50, "cations": 4}, "added_cations_1e14_per_cm2": {"V": 1.81, "Y": 1.81}, "method": "Learned potentials made this structure. NEP89 quenched the two films, and PET-MAD relaxed them, and then, with every mass set to 25 u, melted the middle of the stack at 5000 K, held it at 3200 K for 4.5 ps, cooled it to 1400 K in 9 ps and then to 100 K, and relaxed it. r²SCAN at 500 eV (PAW, Γ point, dipole correction) then relaxed it for up to 12 steps, towards 0.12 eV/Å. Atoms tagged 0 stayed where the potentials put them, and those tagged 2 moved as one body. The undoped stacks' and crystalline oxides' values were calculated beforehand in the DFT code, with the same PAW files. A threshold shift is the vacuum step of a blank, which is the same stack with a layer of HfO₂, less this stack's. The blank's layer has as many cations as this one. What HSE06 adds to the blank is taken from a blank with eight. No cell was tested for whether bonds still join the silica to the hafnia.", "check_against_measurements": "At this dose the method failed its check. With La, Al and Y, mean shifts from the blank were 0.165 V off, where predicting no shift gives 0.166, though the three came out in the measured order. From the stack with no layer, which wasn't the check's zero, they were 0.05 V off. The measured values were interpolated or scaled from other doses, and the other elements and quantities are unchecked at this one. No measured shift was compared for V. Measured with Y alone, in other stacks: −0.14 V for 0.1 nm of its oxide, and −0.22 V for 0.7 nm (Zheng et al., IEEE Transactions on Electron Devices, 2022).", "limits": "There is no silicon channel, gate metal or fixed charge, and the layer was put at the interface by hand. The potentials have no explicit long-range electrostatics. PET-MAD's energies favour large dipoles more than r²SCAN's do, so it probably exaggerates differences between layers. The slab's free faces can set its gap. The melt's height is fixed by an assumed volume for each oxide, which the added thickness mostly repeats.", "note": "This is one small glass. Its step scatters from glass to glass by 0.6 to 1.2 V, depending on the layer, so only the mean of many is a prediction. A state's shares are as the DFT code divides it among the atoms, and another division would give other shares.", "zero_of_the_shifts": "The blank only adds HfO₂ to HfO₂, which should shift nothing, yet its vacuum step lies 0.21 ± 0.05 V from that of the stack with no layer, for an unknown cause. So the zero of these shifts is unsure by about that much, and those from the blank were mostly more negative than the measured ones. This layer's mean shift is negative from the blank and positive from the stack with no layer, so the calculation doesn't show which way it moves a threshold.", "threshold_shift_of_all_cells_V": {"mean": -0.202, "standard_error": 0.075, "cells": 128, "mean_from_the_stack_with_no_layer": 0.011}, "r2SCAN": {"vacuum_step_hafnia_less_silica_eV": -0.604, "slab_gap_eV": 2.75, "highest_filled_state_shares": {"Si": 0.0, "O": 0.96, "Hf": 0.04, "Y": 0.0, "V": 0.0}, "lowest_empty_state_shares": {"Si": 0.01, "O": 0.28, "Hf": 0.03, "Y": 0.0, "V": 0.68}, "threshold_shift_V": -0.327, "largest_force_left_eV_per_angstrom": 0.052, "dopants": {"V": {"effective_coordination_number": 3.94, "oxygen_bond_angstrom": 1.703, "share_of_its_oxygens_on_Si": 0.12, "share_of_its_oxygens_on_Hf": 0.75}, "Y": {"effective_coordination_number": 4.97, "oxygen_bond_angstrom": 2.221, "share_of_its_oxygens_on_Si": 0.5, "share_of_its_oxygens_on_Hf": 0.7}}, "Si_O_Si_bridges": 44, "oxygens_on_one_Si": 8, "O_O_bonds": 0}, "structure_from_the_learned_potentials": {"cell_angstrom": [10.5, 10.5, 28.0], "elements": "Si O Si O O Si Si O Si O O O O Si O Si O O O O Si O Si O O Si Si Si O O O O Si O O Si O O O Si O O O Si O Si O O O O O O O Si Si O O O O O O O Si Si Si O Si O O Si O O O Hf O O O Hf Hf O Hf O O O O O O O O O O Hf O O O Hf O O O Hf O O O O O Hf O O O Hf O Hf O Hf Hf O Hf O O O O O Hf Hf O Hf Hf O O O Hf O Hf Hf O O Hf O O O Hf O Hf Hf Y O O O Y O O V V O O O", "tags": "000011000110111111111010000111101010110101001101010011001110000000001100122111212212122122211111112122112221221221221211122211112212211221222111111111111111", "positions_angstrom": [[4.75, 7.036, 8.776], [2.42, 5.132, 6.03], [0.911, 1.338, 6.295], [9.968, 1.146, 5.526], [8.532, 3.152, 11.241], [7.315, 5.636, 9.461], [4.015, 5.354, 6.408], [6.361, 6.863, 8.986], [9.177, 10.267, 5.959], [10.426, 7.472, 12.312], [6.442, 3.452, 12.972], [8.077, 5.046, 8.129], [10.383, 2.394, 13.729], [2.108, 10.415, 12.181], [6.377, 4.697, 10.409], [10.082, 8.69, 11.371], [2.618, 4.518, 10.612], [10.156, 8.302, 9.792], [4.691, 0.692, 9.756], [2.195, 8.462, 9.79], [1.468, 4.681, 9.505], [4.184, 5.686, 8.017], [3.048, 7.92, 11.07], [8.884, 2.545, 8.241], [4.571, 6.675, 5.62], [6.017, 2.934, 6.383], [1.333, 4.062, 6.624], [4.319, 1.41, 11.203], [2.493, 6.694, 12.01], [8.57, 9.2, 11.686], [3.206, 9.195, 12.039], [9.097, 10.41, 7.599], [9.371, 4.61, 11.154], [2.568, 8.235, 5.639], [2.703, 1.176, 11.343], [8.727, 3.839, 7.268], [9.331, 9.933, 14.175], [7.085, 1.317, 9.852], [7.56, 3.459, 6.178], [8.32, 1.574, 10.819], [10.188, 4.301, 6.63], [4.704, 2.944, 10.919], [1.618, 2.688, 5.789], [0.97, 7.788, 8.992], [1.217, 6.206, 9.073], [8.235, 10.015, 13.051], [4.386, 8.223, 7.716], [1.986, 0.433, 13.716], [6.209, 0.022, 7.635], [9.619, 0.946, 10.077], [0.701, 8.116, 7.457], [10.209, 9.089, 5.439], [0.109, 4.176, 10.224], [2.94, 5.105, 12.088], [6.171, 10.5, 6.005], [0.667, 1.459, 7.895], [8.574, 5.849, 10.479], [4.534, 5.074, 12.352], [4.326, 7.298, 10.308], [5.818, 1.536, 5.544], [7.659, 10.104, 5.429], [1.819, 3.884, 8.145], [4.148, 8.184, 6.093], [5.887, 1.155, 8.745], [1.2, 8.951, 6.153], [4.926, 4.071, 5.99], [9.696, 1.158, 8.485], [5.078, 9.391, 5.504], [1.341, 3.684, 16.056], [5.597, 4.049, 11.671], [1.77, 10.483, 6.165], [5.759, 2.565, 7.954], [4.503, 5.814, 16.695], [4.303, 2.481, 22.147], [0.303, 9.484, 20.558], [6.331, 4.274, 18.822], [6.664, 9.662, 16.581], [5.603, 9.505, 18.473], [6.969, 7.73, 21.044], [1.228, 1.243, 16.069], [4.306, 5.979, 22.146], [3.16, 0.731, 22.568], [1.384, 0.831, 18.876], [5.602, 7.729, 22.516], [3.819, 3.02, 14.898], [0.305, 5.983, 20.558], [5.554, 9.483, 20.56], [1.183, 7.71, 18.972], [0.35, 4.23, 22.513], [8.079, 2.48, 20.755], [8.082, 5.981, 20.753], [3.258, 4.318, 16.407], [6.813, 7.781, 18.972], [8.123, 1.056, 12.357], [3.634, 3.201, 17.883], [5.814, 6.163, 18.263], [7.61, 1.638, 14.801], [1.359, 4.108, 18.876], [8.41, 4.231, 22.566], [0.63, 5.859, 18.428], [5.551, 2.482, 20.56], [3.162, 7.732, 22.568], [9.561, 6.762, 15.374], [1.981, 6.027, 16.919], [0.3, 2.48, 20.555], [9.555, 2.48, 22.143], [3.159, 4.231, 22.571], [9.362, 2.274, 17.47], [5.601, 4.23, 22.516], [9.558, 9.48, 22.146], [1.924, 9.184, 17.0], [9.554, 5.98, 22.143], [0.353, 0.732, 22.515], [7.978, 1.006, 16.896], [1.718, 4.231, 21.042], [2.832, 9.482, 20.756], [5.551, 2.016, 14.43], [5.554, 5.98, 20.559], [6.802, 9.474, 13.646], [4.392, 7.97, 18.045], [9.417, 5.323, 17.682], [8.412, 0.733, 22.571], [4.305, 9.481, 22.145], [6.968, 0.731, 21.045], [4.754, 8.103, 15.189], [0.777, 2.409, 17.727], [8.561, 3.046, 13.594], [7.036, 0.751, 18.753], [2.829, 2.482, 20.758], [2.832, 5.98, 20.756], [5.333, 2.333, 18.434], [5.602, 0.732, 22.517], [1.718, 0.73, 21.041], [3.097, 7.644, 16.42], [4.423, 0.553, 18.507], [8.08, 9.481, 20.762], [1.72, 7.731, 21.042], [9.61, 10.028, 17.185], [8.411, 7.728, 22.57], [0.352, 7.732, 22.514], [6.968, 4.231, 21.042], [7.116, 6.323, 16.683], [1.668, 2.387, 14.471], [0.585, 9.589, 18.413], [0.617, 6.266, 13.81], [1.862, 7.813, 14.793], [4.781, 0.233, 15.074], [9.546, 4.813, 12.736], [0.696, 9.721, 15.171], [8.401, 4.281, 15.186], [2.057, 4.485, 13.301], [8.587, 5.667, 16.188], [5.786, 9.401, 15.076], [0.663, 9.898, 11.702], [5.006, 1.134, 12.645], [6.135, 2.142, 16.616]]}, "structure_after_r2SCAN": {"cell_angstrom": [10.5, 10.5, 28.0], "elements": "Si O Si O O Si Si O Si O O O O Si O Si O O O O Si O Si O O Si Si Si O O O O Si O O Si O O O Si O O O Si O Si O O O O O O O Si Si O O O O O O O Si Si Si O Si O O Si O O O Hf O O O Hf Hf O Hf O O O O O O O O O O Hf O O O Hf O O O Hf O O O O O Hf O O O Hf O Hf O Hf Hf O Hf O O O O O Hf Hf O Hf Hf O O O Hf O Hf Hf O O Hf O O O Hf O Hf Hf Y O O O Y O O V V O O O", "tags": "000011000110111111111010000111101010110101001101010011001110000000001100122111212212122122211111112122112221221221221211122211112212211221222111111111111111", "positions_angstrom": [[4.75, 7.036, 8.776], [2.42, 5.132, 6.03], [0.911, 1.338, 6.295], [9.968, 1.146, 5.526], [8.484, 3.152, 11.186], [7.3, 5.633, 9.45], [4.015, 5.354, 6.408], [6.361, 6.863, 8.986], [9.177, 10.267, 5.959], [10.3, 7.393, 12.257], [6.351, 3.442, 12.884], [8.077, 5.046, 8.129], [10.252, 2.32, 13.516], [2.071, 10.424, 12.091], [6.337, 4.701, 10.375], [10.016, 8.643, 11.346], [2.564, 4.53, 10.612], [10.148, 8.294, 9.765], [4.656, 0.691, 9.695], [2.195, 8.488, 9.755], [1.434, 4.683, 9.494], [4.184, 5.686, 8.017], [3.048, 7.955, 11.038], [8.884, 2.545, 8.241], [4.571, 6.675, 5.62], [6.017, 2.934, 6.383], [1.333, 4.062, 6.624], [4.219, 1.434, 11.098], [2.452, 6.748, 11.958], [8.501, 9.184, 11.572], [3.214, 9.248, 11.976], [9.097, 10.41, 7.599], [9.335, 4.606, 11.135], [2.568, 8.235, 5.639], [2.597, 1.172, 11.188], [8.727, 3.839, 7.268], [9.1, 9.863, 14.095], [7.085, 1.294, 9.818], [7.56, 3.459, 6.178], [8.305, 1.572, 10.783], [10.188, 4.301, 6.63], [4.62, 2.969, 10.809], [1.618, 2.688, 5.789], [0.97, 7.788, 8.992], [1.213, 6.208, 9.059], [8.066, 9.974, 12.922], [4.386, 8.223, 7.716], [1.954, 0.488, 13.602], [6.209, 0.022, 7.635], [9.626, 0.954, 10.078], [0.701, 8.116, 7.457], [10.209, 9.089, 5.439], [0.068, 4.18, 10.193], [2.873, 5.167, 12.065], [6.171, 10.5, 6.005], [0.667, 1.459, 7.895], [8.541, 5.852, 10.476], [4.466, 5.078, 12.312], [4.324, 7.311, 10.299], [5.818, 1.536, 5.544], [7.659, 10.104, 5.429], [1.819, 3.884, 8.145], [4.148, 8.184, 6.093], [5.887, 1.155, 8.745], [1.2, 8.951, 6.153], [4.926, 4.071, 5.99], [9.696, 1.158, 8.485], [5.078, 9.391, 5.504], [1.089, 3.728, 15.84], [5.509, 4.053, 11.598], [1.77, 10.483, 6.165], [5.759, 2.565, 7.954], [4.215, 5.88, 16.496], [4.055, 2.54, 21.875], [0.055, 9.544, 20.287], [6.085, 4.332, 18.556], [6.472, 9.654, 16.349], [5.366, 9.562, 18.214], [6.721, 7.79, 20.772], [1.014, 1.285, 15.891], [4.058, 6.039, 21.874], [2.912, 0.791, 22.297], [1.163, 0.872, 18.631], [5.354, 7.788, 22.244], [3.629, 3.03, 14.735], [0.057, 6.042, 20.286], [5.306, 9.542, 20.288], [0.967, 7.751, 18.694], [0.102, 4.29, 22.241], [7.831, 2.54, 20.483], [7.834, 6.04, 20.481], [2.998, 4.376, 16.18], [6.58, 7.827, 18.698], [8.016, 1.034, 12.285], [3.377, 3.258, 17.65], [5.563, 6.218, 18.021], [7.484, 1.624, 14.688], [1.127, 4.206, 18.6], [8.162, 4.29, 22.294], [0.353, 5.929, 18.159], [5.303, 2.541, 20.288], [2.914, 7.791, 22.296], [9.37, 6.788, 15.315], [1.666, 6.088, 16.579], [0.052, 2.539, 20.284], [9.307, 2.539, 21.871], [2.911, 4.291, 22.299], [9.144, 2.315, 17.27], [5.353, 4.289, 22.244], [9.31, 9.539, 21.875], [1.705, 9.245, 16.762], [9.306, 6.039, 21.872], [0.105, 0.791, 22.244], [7.811, 0.999, 16.704], [1.47, 4.29, 20.771], [2.584, 9.541, 20.484], [5.385, 2.053, 14.336], [5.306, 6.04, 20.287], [6.593, 9.452, 13.41], [4.139, 8.036, 17.83], [9.067, 5.375, 17.596], [8.164, 0.792, 22.299], [4.057, 9.54, 21.873], [6.72, 0.79, 20.773], [4.539, 8.107, 14.961], [0.554, 2.462, 17.532], [8.44, 3.021, 13.512], [6.789, 0.798, 18.52], [2.581, 2.541, 20.486], [2.584, 6.039, 20.484], [5.074, 2.382, 18.186], [5.354, 0.792, 22.246], [1.47, 0.79, 20.769], [2.87, 7.692, 16.206], [4.182, 0.603, 18.209], [7.832, 9.541, 20.49], [1.472, 7.79, 20.77], [9.369, 10.064, 16.982], [8.163, 7.787, 22.298], [0.104, 7.792, 22.242], [6.719, 4.29, 20.77], [6.818, 6.348, 16.389], [1.511, 2.405, 14.308], [0.366, 9.638, 18.167], [0.462, 6.251, 13.835], [1.699, 7.911, 14.555], [4.609, 0.242, 14.894], [9.481, 4.789, 12.716], [0.539, 9.782, 14.93], [8.26, 4.277, 15.085], [1.967, 4.561, 13.269], [8.333, 5.693, 16.054], [5.586, 9.392, 14.855], [0.617, 9.822, 11.733], [4.878, 1.162, 12.536], [5.91, 2.201, 16.39]]}, "run_times": ["melt and quench of 2 cells with the learned potential PET-MAD, 64 runs (156 atoms): 1,928 to 7,287 s each on 4 vCPUs (AMD EPYC, Intel Xeon).", "r²SCAN relaxation, 128 runs (156 atoms): 80 to 894 s each on 16 vCPUs (AMD EPYC, Intel Xeon).", "HSE06 single point, 4 runs (156 atoms): 507 to 569 s each on 16 vCPUs (AMD EPYC)."]}